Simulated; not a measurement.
{"formula": "TlGdS2", "space_group": "R-3m", "property": "Mössbauer parameters", "of": {"nucleus": "155Gd"}, "method": {"name": "r²SCAN+rVV10", "program": "dft", "known_error": "In our tests its isomer shifts missed 17 measured ones by 0.02 mm/s on average, of a range of 0.7."}, "notes": ["The parameters are for atoms at rest. Velocities are for the γ ray of 86.5 keV. The coupling is eQVzz, for the ground level's tabulated quadrupole moment Q of +1270 mb (Stone, IAEA, INDC(NDS)-0833, 2021).", "The isomer shift is against a source in SmPd₃, from the density at the nucleus by a straight line that is fitted to the measured shifts of 17 sites. Thirteen of those sites are in closely related silicides, and none is in an oxide. In our tests on three metals, Vzz was 0.4 to 1.6 times the measured one.", "Spin–orbit coupling is left out, which can move the gradients at and beside Tl and Gd. In our tests it moved some heavy elements' by next to nothing, and Bi's in Bi₂Se₃ by over half.", "The gradients are those of the magnetic state, whose order, uneven filling of the orbitals or slight distortion can give a site a gradient or an asymmetry that the structure's symmetry forbids.", "The remaining notes are on the crystal's structure and ground state.", "The gap in r²SCAN+rVV10 is typically 20 to 30% too narrow, by our tests.", "With spin–orbit coupling a gap in r²SCAN+rVV10 is usually too narrow, so it needn't be nearer the real one than the gap without.", "r²SCAN+rVV10 can choose the wrong magnetic order, or give one to a crystal that really has none."], "caution": "The crystal's structure or ground state is in some doubt; see the notes after the results.", "values": {"sites": {"Gd": {"isomer_shift_mm_per_s": 0.51, "quadrupole_coupling_mm_per_s": 1.84, "Vzz_1e21_V_per_m2": 4.18, "asymmetry": 0.03, "Vzz_axis": "along c"}}}, "structure": {"cell": {"a": 4.039, "c": 22.327}, "sites": [["Tl", "3a", 0, 0, 0], ["Gd", "3b", 0, 0, 0.5], ["S", "6c", 0, 0, 0.2339]], "relaxed_in": "r²SCAN+rVV10", "starting_structure": "a calculated one from the Materials Project"}, "ground_state": {"method": "r²SCAN+rVV10", "program": "dft", "energy_above_hull_meV_per_atom": 0, "magnetic_order": "antiferromagnetic"}, "notes_on_the_results": {"notes": ["No hyperfine field is given, since in our tests at Eu and Gd its contact part was 3 to 8 times the whole measured field.", "The remaining notes are on the crystal's structure and ground state.", "In rougher runs, whose k-points may differ, another magnetic order has nearly the lowest one's energy, and a gap in r²SCAN+rVV10 that is about 0.4 eV wider."]}, "run_times": {"this_property": ["r²SCAN+rVV10 single point with electric field gradients (8 atoms, 200 k-points, spin-polarised): 18 s on 16 vCPUs (AMD EPYC)."]}}